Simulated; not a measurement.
{"formula": "Cs3Ir2O6", "space_group": "R-3", "property": "electric field gradients and quadrupole couplings", "method": {"name": "r²SCAN", "program": "dft", "known_error": "These runs use the DFT code's usual PAW data, as the ground state did."}, "notes": ["The gradients are for atoms at rest. Vzz is the tensor's principal value of largest size. A coupling is the size of eQVzz/h, for the isotope's tabulated quadrupole moment Q (Stone, IAEA, INDC(NDS)-0833, 2021). A site's number counts its element's sites in the structure's order.", "Spin–orbit coupling is left out, which can move the gradients at and beside Ir. In our tests it moved some heavy elements' by next to nothing, and Bi's in Bi₂Se₃ by over half.", "The gradient at Ir depends on how its open d shell is filled, which spin–orbit coupling, left out here, can change. In our tests on four salts of Fe with nearly degenerate d orbitals, the splittings were mostly 1.6 to 3 times too large.", "The remaining notes are on the crystal's structure and ground state.", "The magnetic orders were compared without spin–orbit coupling, which is strong on Ir, and can change which is lowest.", "r²SCAN can choose the wrong magnetic order, or give one to a crystal that really has none."], "caution": "The crystal's structure or ground state is in some doubt; see the notes after the results.", "structure": {"cell": {"a": 11.847, "c": 10.776}, "sites": [["Cs", "18f", 0.0272, 0.3973, 0.3328], ["Ir", "3a", 0, 0, 0], ["Ir", "3b", 0, 0, 0.5], ["Ir", "6c", 0, 0, 0.2502], ["O", "18f", 0.0192, 0.1345, 0.3767], ["O", "18f", 0.0268, 0.1363, 0.8747]], "relaxed_in": "r²SCAN", "starting_structure": "a guess, made by putting other elements into another crystal's structure, and relaxing or resizing it with learned potentials"}, "values": {"sites": {"Cs": {"Vzz_1e21_V_per_m2": -13.8, "asymmetry": 0.61, "isotope": "133Cs", "quadrupole_coupling_size_MHz": 1.15, "highest_NQR_line_MHz": 0.236}, "Ir1": {"Vzz_1e21_V_per_m2": -1.27, "asymmetry": 0.0, "Vzz_axis": "along c", "isotope": "191Ir", "quadrupole_coupling_size_MHz": 25.1, "highest_NQR_line_MHz": 12.6}, "Ir2": {"Vzz_1e21_V_per_m2": 0.008, "asymmetry": 0.0, "Vzz_axis": "along c", "isotope": "191Ir", "quadrupole_coupling_size_MHz": 0.154, "highest_NQR_line_MHz": 0.077}, "Ir3": {"Vzz_1e21_V_per_m2": 1.5, "asymmetry": 0.0, "Vzz_axis": "along c", "isotope": "191Ir", "quadrupole_coupling_size_MHz": 29.7, "highest_NQR_line_MHz": 14.8}, "O1": {"Vzz_1e21_V_per_m2": -8.34, "asymmetry": 0.37, "isotope": "17O", "quadrupole_coupling_size_MHz": 5.16, "highest_NQR_line_MHz": 1.51}, "O2": {"Vzz_1e21_V_per_m2": -8.34, "asymmetry": 0.37, "isotope": "17O", "quadrupole_coupling_size_MHz": 5.17, "highest_NQR_line_MHz": 1.51}}}, "ground_state": {"method": "r²SCAN", "program": "dft", "energy_above_hull_meV_per_atom": 0, "magnetic_order": "ferrimagnetic"}, "notes_on_the_results": {"notes": ["By Löwdin's projections in the DFT code, Ir1's d orbitals hold 6.92 electrons, and dxy + dx²−y² − (dxz + dyz)/2 − dz² is +0.23, with z along the axis of Vzz; Ir2's d orbitals hold 6.90 electrons, and dxy + dx²−y² − (dxz + dyz)/2 − dz² is +0.22, with z along the axis of Vzz; Ir3's d orbitals hold 6.96 electrons, and dxy + dx²−y² − (dxz + dyz)/2 − dz² is +0.26, with z along the axis of Vzz. These counts move charge from anions to cations, so they compare only between sites with like neighbours, and to about 0.03 electron. A positive imbalance makes Vzz more positive, but uneven p orbitals, which aren't counted, often outweigh it.", "The gradient at Ir1, Ir2 and Ir3 is less sure than the known error says.", "The gradients are those of the magnetic state, whose order, uneven filling of the orbitals or slight distortion can give a site a gradient or an asymmetry that the structure's symmetry forbids. Where it makes a site's atoms differ, the largest is given. Vzz runs from +0.96 to +1.50 at Ir3, from −13.8 to −13.3 at Cs, from −8.34 to −6.50 at O1 and from −8.34 to −6.54 at O2. An NQR line leaves out the hyperfine field of that order, which would split it.", "The remaining notes are on the crystal's structure and ground state.", "Its opposed Ir moments are equal, as in an antiferromagnet, and it counts as ferrimagnetic only because no symmetry relates their sites.", "In its magnetic order, a distortion shifts atoms by up to 0.03 Å, which is averaged out in the structure that is given.", "Without a U, the gap in r²SCAN of a compound with moments on an open d shell can be several times too narrow.", "We don't give the band gap with spin–orbit coupling, which is in doubt."]}, "run_times": {"this_property": ["r²SCAN single point with electric field gradients (22 atoms, 100 k-points, spin-polarised): 3.6 min on 4 vCPUs (Intel Xeon).", "r²SCAN single point (22 atoms, 100 k-points, spin-polarised): 69 s on 16 vCPUs (Intel Xeon).", "Together these used 33 vCPU-minutes."]}}